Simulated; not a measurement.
{"formula": "C11H15N3O3S", "space_group": "P-1", "property": "electric field gradients and quadrupole couplings", "method": {"name": "r²SCAN+rVV10", "program": "dft", "known_error": "In our tests on 74 crystals, 83 quadrupole couplings of various elements lay typically 10% from the measured ones, and within 25% four times in five, though small ones can be far off."}, "notes": ["The gradients are for atoms at rest. Vzz is the tensor's principal value of largest size. A coupling is the size of eQVzz/h, for the isotope's tabulated quadrupole moment Q (Stone, IAEA, INDC(NDS)-0833, 2021). A site's number counts its element's sites in the structure's order.", "Our tests had no ²H, and no ¹⁴N in a molecule. Where water or a CH₃, NH₃ or NH₄ group turns, a measured coupling is an average, and can be far smaller.", "The remaining notes are on the crystal's structure and ground state.", "In a crystal of molecules, the gap in r²SCAN+rVV10 was typically 35 to 45% narrower than by G₀W₀ in our tests."], "caution": "Some of these results are doubtful; see the notes after them.", "structure": {"cell": {"a": 5.479, "b": 10.457, "c": 10.515, "alpha": 82.62, "beta": 76.16, "gamma": 88.64}, "sites": [["C", "2i", -0.0031, 0.2037, 0.4228], ["C", "2i", 0.009, 0.2355, 0.5557], ["C", "2i", 0.015, 0.4827, 0.8394], ["C", "2i", 0.0756, 0.7426, 0.0772], ["C", "2i", 0.1495, 0.6134, 0.0886], ["C", "2i", 0.167, 0.2264, 0.8568], ["C", "2i", 0.1525, 0.0789, 0.2259], ["C", "2i", 0.1692, 0.1093, 0.3581], ["C", "2i", 0.2572, 0.4491, 0.7759], ["C", "2i", 0.2543, 0.8436, -0.0057], ["C", "2i", 0.3343, 0.3212, 0.7831], ["H", "2i", -0.0332, 0.0388, 0.2328], ["H", "2i", 0.0442, 0.4176, 0.1675], ["H", "2i", -0.0386, 0.3357, 0.5681], ["H", "2i", 0.1977, 0.221, 0.5705], ["H", "2i", 0.1205, 0.8267, 0.367], ["H", "2i", 0.1722, 0.1673, 0.1567], ["H", "2i", 0.1781, 0.94, 0.0038], ["H", "2i", 0.2267, 0.1266, 0.8613], ["H", "2i", 0.2955, 0.8282, 0.8905], ["H", "2i", 0.3087, 0.6169, 0.5131], ["H", "2i", 0.3376, 0.5882, 0.038], ["H", "2i", 0.2975, 0.0111, 0.1892], ["H", "2i", 0.4338, 0.8385, 0.0228], ["H", "2i", 0.4135, 0.057, 0.5734], ["H", "2i", 0.522, 0.2961, 0.7322], ["O", "2i", 0.3225, 0.4874, 0.3951], ["O", "2i", 0.4871, 0.9686, 0.3597], ["O", "2i", 0.4767, 0.3501, 0.216], ["N", "2i", 0.1599, 0.7485, 0.6444], ["N", "2i", 0.3344, 0.6638, 0.5889], ["N", "2i", 0.3259, 0.0573, 0.4228], ["S", "2i", 0.4723, 0.5713, 0.6911]], "relaxed_in": "r²SCAN+rVV10", "starting_structure": "a measured one from the Crystallography Open Database"}, "values": {"sites": {"C1": {"Vzz_1e21_V_per_m2": 2.11, "asymmetry": 0.3}, "C2": {"Vzz_1e21_V_per_m2": 0.94, "asymmetry": 0.43}, "C3": {"Vzz_1e21_V_per_m2": 3.2, "asymmetry": 0.24}, "C4": {"Vzz_1e21_V_per_m2": 3.47, "asymmetry": 0.19}, "C5": {"Vzz_1e21_V_per_m2": 2.8, "asymmetry": 0.05}, "C6": {"Vzz_1e21_V_per_m2": 2.56, "asymmetry": 0.15}, "C7": {"Vzz_1e21_V_per_m2": 1.02, "asymmetry": 0.5}, "C8": {"Vzz_1e21_V_per_m2": 2.53, "asymmetry": 0.22}, "C9": {"Vzz_1e21_V_per_m2": -2.12, "asymmetry": 0.24}, "C10": {"Vzz_1e21_V_per_m2": 0.83, "asymmetry": 0.5}, "C11": {"Vzz_1e21_V_per_m2": 3.01, "asymmetry": 0.2}, "H1": {"Vzz_1e21_V_per_m2": 2.78, "asymmetry": 0.03, "isotope": "2H", "quadrupole_coupling_size_MHz": 0.192, "highest_NQR_line_MHz": 0.146}, "H2": {"Vzz_1e21_V_per_m2": 2.82, "asymmetry": 0.06, "isotope": "2H", "quadrupole_coupling_size_MHz": 0.195, "highest_NQR_line_MHz": 0.149}, "H3": {"Vzz_1e21_V_per_m2": 2.75, "asymmetry": 0.06, "isotope": "2H", "quadrupole_coupling_size_MHz": 0.19, "highest_NQR_line_MHz": 0.145}, "H4": {"Vzz_1e21_V_per_m2": 2.88, "asymmetry": 0.02, "isotope": "2H", "quadrupole_coupling_size_MHz": 0.199, "highest_NQR_line_MHz": 0.15}, "H5": {"Vzz_1e21_V_per_m2": 2.76, "asymmetry": 0.02, "isotope": "2H", "quadrupole_coupling_size_MHz": 0.191, "highest_NQR_line_MHz": 0.144}, "H6": {"Vzz_1e21_V_per_m2": 2.81, "asymmetry": 0.03, "isotope": "2H", "quadrupole_coupling_size_MHz": 0.194, "highest_NQR_line_MHz": 0.147}, "H7": {"Vzz_1e21_V_per_m2": 2.85, "asymmetry": 0.04, "isotope": "2H", "quadrupole_coupling_size_MHz": 0.197, "highest_NQR_line_MHz": 0.15}, "H8": {"Vzz_1e21_V_per_m2": 2.86, "asymmetry": 0.07, "isotope": "2H", "quadrupole_coupling_size_MHz": 0.198, "highest_NQR_line_MHz": 0.152}, "H9": {"Vzz_1e21_V_per_m2": 2.7, "asymmetry": 0.03, "isotope": "2H", "quadrupole_coupling_size_MHz": 0.186, "highest_NQR_line_MHz": 0.141}, "H10": {"Vzz_1e21_V_per_m2": 3.05, "asymmetry": 0.21, "isotope": "2H", "quadrupole_coupling_size_MHz": 0.211, "highest_NQR_line_MHz": 0.169}, "H11": {"Vzz_1e21_V_per_m2": 2.86, "asymmetry": 0.07, "isotope": "2H", "quadrupole_coupling_size_MHz": 0.197, "highest_NQR_line_MHz": 0.151}, "H12": {"Vzz_1e21_V_per_m2": 2.86, "asymmetry": 0.02, "isotope": "2H", "quadrupole_coupling_size_MHz": 0.198, "highest_NQR_line_MHz": 0.149}, "H13": {"Vzz_1e21_V_per_m2": 2.79, "asymmetry": 0.03, "isotope": "2H", "quadrupole_coupling_size_MHz": 0.193, "highest_NQR_line_MHz": 0.146}, "H14": {"Vzz_1e21_V_per_m2": 2.75, "asymmetry": 0.26, "isotope": "2H", "quadrupole_coupling_size_MHz": 0.19, "highest_NQR_line_MHz": 0.155}, "H15": {"Vzz_1e21_V_per_m2": 2.88, "asymmetry": 0.05, "isotope": "2H", "quadrupole_coupling_size_MHz": 0.199, "highest_NQR_line_MHz": 0.152}, "O1": {"Vzz_1e21_V_per_m2": 12.0, "asymmetry": 0.18, "isotope": "17O", "quadrupole_coupling_size_MHz": 7.45, "highest_NQR_line_MHz": 2.22}, "O2": {"Vzz_1e21_V_per_m2": 20.1, "asymmetry": 0.62, "isotope": "17O", "quadrupole_coupling_size_MHz": 12.4, "highest_NQR_line_MHz": 3.5}, "O3": {"Vzz_1e21_V_per_m2": 11.5, "asymmetry": 0.22, "isotope": "17O", "quadrupole_coupling_size_MHz": 7.11, "highest_NQR_line_MHz": 2.11}, "N1": {"Vzz_1e21_V_per_m2": -10.8, "asymmetry": 0.45, "Vzz_axis": "at 43° to its shortest bond (to C)", "isotope": "14N", "quadrupole_coupling_size_MHz": 5.32, "highest_NQR_line_MHz": 4.59}, "N2": {"Vzz_1e21_V_per_m2": -10.2, "asymmetry": 0.39, "Vzz_axis": "at 72° to the line to its nearest atom, an H", "isotope": "14N", "quadrupole_coupling_size_MHz": 5.05, "highest_NQR_line_MHz": 4.28}, "N3": {"Vzz_1e21_V_per_m2": -10.1, "asymmetry": 0.82, "Vzz_axis": "at 35° to its shortest bond (to C)", "isotope": "14N", "quadrupole_coupling_size_MHz": 4.97, "highest_NQR_line_MHz": 4.75}, "S": {"Vzz_1e21_V_per_m2": 4.18, "asymmetry": 0.33, "isotope": "33S", "quadrupole_coupling_size_MHz": 7.02, "highest_NQR_line_MHz": 3.57}}}, "ground_state": {"method": "r²SCAN+rVV10", "program": "dft", "energy_above_hull_meV_per_atom": 283, "magnetic_order": "none"}, "notes_on_the_results": {"notes": ["By Löwdin's projections, N1's p orbital along the axis of Vzz holds 1.58 electrons, and the two across it 1.09 each on average; N2's p orbital along the axis of Vzz holds 1.69 electrons, and the two across it 1.19 each on average; N3's p orbital along the axis of Vzz holds 1.50 electrons, and the two across it 1.07 each on average. These counts move charge from anions to cations, so they compare only between sites with like neighbours, and to about 0.03 electron. In our tests such counts followed large changes of a gradient, but not always those of about 10%.", "Where the asymmetry is near 1, Vzz's sign and axis say little.", "The remaining notes are on the crystal's structure and ground state.", "Its volume ends 10% smaller and its cell's c ends 8% shorter than in the measured structure from which it began. The calculation leaves out thermal and zero-point expansion."]}, "run_times": {"this_property": ["r²SCAN+rVV10 single point with electric field gradients (66 atoms, 72 k-points): 16 s on 16 vCPUs (AMD EPYC).", "r²SCAN+rVV10 single point (66 atoms, 72 k-points): 25 s on 16 vCPUs (AMD EPYC).", "Together these used 11 vCPU-minutes."]}}